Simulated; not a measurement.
{"formula": "Pd", "space_group": "Fm-3m", "property": "relaxed structure and ground state", "method": {"name": "optB88-vdW", "program": "VASP 6.6.1", "in_general": "The crystal is relaxed with density functional theory in VASP, a plane-wave PAW code, using optB88-vdW, a nonlocal van der Waals functional, with spin. DFT starts from a learned potential's guess (PET-MAD or PET-OMat) where that lies near the starting structure, and from the starting structure too where the guess goes far. A few collinear magnetic orders are tried wherever a moment survives, and the relaxation keeps the starting symmetry unless such an order lowers it. All this is at 0 K, for perfectly ordered crystals, without zero-point energy, spin–orbit coupling or a Hubbard U. VASP gives the energies, forces and stresses, and our own optimiser moves the atoms and the cell, with the stress corrected for the finite cutoff."}, "caution": "Some of these results are doubtful; see the notes after them.", "values": {"volume_Å3_per_atom": 15.31, "density_g_per_cm3": 11.55, "formation_energy_eV_per_atom": 0.0, "band_gap_eV": 0.0, "magnetic_order": "ferromagnetic", "net_spin_moment_μB_per_formula_unit": 0.18, "largest_atomic_spin_moment_μB": 0.19}, "structure": {"cell": {"a": 3.941}, "sites": [["Pd", "4a", 0, 0, 0]], "relaxed_in": "optB88-vdW", "starting_structure": "a measured one from the Crystallography Open Database", "before_relaxation": {"space_group": "Fm-3m", "cell": {"a": 3.893}, "sites": [["Pd", "4a", 0, 0, 0]]}}, "measured": ["Measured at an unlisted temperature: a = 3.890 Å (Wyckoff, Crystal Structures, volume 1, 1963; COD 9008478). The relaxed volume is 4.0% larger.", "The calculation began from the structure of COD 9009820 (Ellner, Journal of the Less Common Metals, 1981, doi:10.1016/0022-5088(81)90140-5)."], "notes_on_the_results": {"notes": ["Relaxed Pd: space group Fm-3m, 1 atom in the primitive cell, 15.31 Å³ per atom, 11.55 g/cm³", "Neighbours: Pd has 12 Pd at 2.79 Å [cuboctahedron].", "Formation energy: 0.000 eV per atom, from fcc Pd (space group Fm-3m, ferromagnetic in optB88-vdW, unlike the real metal).", "Magnetism: undecided, since the lowest states are too close to rank with confidence. The results here are for one of them, which is ferromagnetic, with a net moment of 0.18 μB per formula unit (μ₀M = 0.139 T). The moments within atomic spheres, whose radii are about 0.4 of each atom's shortest bond and so grow with it, are Pd 0.19 μB. DFT often gives a metal weak moments that the real one lacks, so these may not be real.", "This is the lowest state found from seven collinear starts. On the structure relaxed from parallel spins, rougher runs with fewer k-points give the states these energies in meV per Pd: parallel (0.4 μB on Pd), 0; no moments, +5.4. With each relaxed and with the full k-points, the best other state lies 0.4 meV per Pd higher.", "Band gap (optB88-vdW): none, so it is a metal. The density of states at the Fermi level, averaged over about 0.1 eV, is 2.40 per eV per atom. Its spin polarisation is 22%, in favour of the minority spin."]}, "run_times": {"this_calculation": ["VASP, optB88-vdW single point, 12 runs (light settings): from 8 s (1 atom, 14×14×14 k-mesh, spin-polarised) to 95 s (4 atoms, 864 k-points, spin-polarised) on 16 vCPUs, summing to 6.1 min.", "The learned potential PET-OMat, finite-difference Hessian to precondition DFT's relaxation, 4 runs (1 atom): 7 to 9 s each on 4 vCPUs (AMD EPYC), summing to 31 s.", "VASP, optB88-vdW relaxation, 4 runs (1 atom, 3 steps): from 20 s (19×19×19 k-mesh) to 69 s (19×19×19 k-mesh, spin-polarised) on 16 vCPUs (AMD EPYC), summing to 2.7 min.", "VASP, optB88-vdW single point with band energies (1 atom, 19×19×19 k-mesh, bands at 232 k-points, spin-polarised): 22 s on 16 vCPUs (AMD EPYC).", "Together these used 2.5 vCPU-hours."]}}